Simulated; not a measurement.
{"formula": "CsV2TeO8", "space_group": "P-3", "property": "orbital make-up of the electronic states", "method": {"name": "r²SCAN, with Löwdin's projections of the states", "program": "our DFT code", "known_error": "In our tests on 61 crystals, our DFT code and VASP agreed within 0.05 eV on a centre and 1 point on a share nine times in ten, but another choice of orbitals often changes a share by 10 to 60% of itself, and typically moves a centre by 0.1 eV, or by 0.3 for an early metal's d and 0.7 for a metal's p."}, "notes": ["Our DFT code projects the states on free atoms' orbitals, made orthogonal by Löwdin's method, and our own script averages over energy, so counts and shares are approximate.", "A shell's centre is the mean energy of the middle 80% of its filled states, over all its element's atoms, and its marks are the means around their 10% and 90% points. Its count includes its share of the bonds, so a formally empty shell has one too.", "What a shell has below the lowest energy that is counted, as in the 2s bands of N, O and F, is left out, so its count can be short.", "Energies are from the Fermi level, and states are counted down to −12 eV, or −17 for Cs 5p and Te 5s. A shell may have gaps between its marks, so its centre is a mean and needn't be a level. Weight in a distant band can pull a mark far out, and the centre too.", "Densities of states are of both spins, and are converged to about 5%, except beside narrow peaks and in dips. Those at the Fermi level are averaged over about 0.1 eV, so beside a steep edge they take in its tail.", "The empty d shell of Cs isn't projected on, though those of Ca, Sr and Ba are. So the other atoms' figures take in part of that weight, and can read up to about a fifth higher than they would beside one of those three.", "The rest of the states lies in shells that aren't named, such as most elements' outer s, or in no orbital, as between the atoms. Most metals' empty p shells aren't projected on, so their neighbours' counts and shares take in part of that weight.", "These states are calculated without spin–orbit coupling, which would split Cs 5p and Te 5p."], "values": {"filled_shells": {"Cs 5p": {"electrons_per_atom": 6.0, "centre_eV": -7.81, "lower_mark_eV": -8.0, "upper_mark_eV": -7.0}, "V 3d": {"electrons_per_atom": 3.0, "centre_eV": -5.06, "lower_mark_eV": -7.1, "upper_mark_eV": -2.8}, "Te 5s": {"electrons_per_atom": 1.0, "centre_eV": -10.01, "lower_mark_eV": -12.0, "upper_mark_eV": -0.1}, "Te 5p": {"electrons_per_atom": 1.3, "centre_eV": -7.8, "lower_mark_eV": -8.0, "upper_mark_eV": -6.6}, "O 2p": {"electrons_per_atom": 4.8, "centre_eV": -4.42, "lower_mark_eV": -7.1, "upper_mark_eV": -2.8}}, "states_at_the_fermi_level_per_eV_per_atom": 0.34, "mean_states_per_eV_per_atom_in_ranges_from_the_fermi_level": {"−1.5 to 0 eV": 0.055, "−0.3 to 0 eV": 0.28, "0 to 0.3 eV": 0.19, "0 to 1.5 eV": 0.15}, "shares_at_the_fermi_level_percent": {"V 3d": 36, "O 2p": 33, "Te 5s": 21, "the rest": 9}, "states_at_the_fermi_level_per_eV_per_atom_of_its_element": {"V 3d": 0.74, "Te 5s": 0.87, "Te 5p": 0.008, "O 2p": 0.17}}, "structure": {"cell": {"a": 5.341, "c": 8.516}, "sites": [["Cs", "1a", 0, 0, 0], ["V", "2d", "1/3", "2/3", 0.2995], ["Te", "1b", 0, 0, 0.5], ["O", "2d", "1/3", "2/3", 0.1102], ["O", "6g", 0.0559, 0.326, 0.3636]], "relaxed_in": "r²SCAN", "starting_structure": "a calculated one from the Alexandria database"}, "ground_state": {"method": "r²SCAN", "program": "our DFT code", "energy_above_hull_meV_per_atom": 63, "magnetic_order": "none"}, "notes_on_the_results": {"notes": ["Within 1.5 eV of the Fermi level the density of states, per eV and atom and averaged over about 0.1 eV, is highest (0.90) at the upper end of that range. Unaveraged, it is under 0.002, as in a gap or a very light band, from about −2.57 to −0.17 eV.", "The remaining notes are on the crystal's structure and ground state.", "The ground state's Fermi level lies about 0.2 eV above a gap of about 2.4 eV, with 1 electron between them for every 12 atoms, and about 0.6 eV below a gap of about 0.6 eV, with 1 hole between them for every 12 atoms."]}, "run_times": {"this_property": ["Our DFT code, r²SCAN single point with density of states (12 atoms, 256 k-points, 1,568-point k-mesh for the density of states): 17 s on 16 vCPUs (Intel Xeon)."]}}